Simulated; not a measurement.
{"formula": "NbV2Se6", "space_group": "C2/m", "property": "orbital make-up of the electronic states", "method": {"name": "r²SCAN+rVV10, with Löwdin's projections of the states", "program": "our DFT code", "known_error": "In our tests on 61 crystals, our DFT code and VASP agreed within 0.05 eV on a centre and 1 point on a share nine times in ten, but another choice of orbitals often changes a share by 10 to 60% of itself, and typically moves a centre by 0.1 eV, or by 0.3 for an early metal's d and 0.7 for a metal's p."}, "notes": ["Our DFT code projects the states on free atoms' orbitals, made orthogonal by Löwdin's method, and our own script averages over energy, so counts and shares are approximate.", "A shell's centre is the mean energy of the middle 80% of its filled states, over all its element's atoms, and its marks are the means around their 10% and 90% points. Its count includes its share of the bonds, so a formally empty shell has one too.", "Energies are from the Fermi level, and states are counted down to −17 eV. A shell may have gaps between its marks, so its centre is a mean and needn't be a level. Weight in a distant band can pull a mark far out, and the centre too.", "Densities of states are of both spins, and are converged to about 5%, except beside narrow peaks and in dips. Those at the Fermi level are averaged over about 0.1 eV, so beside a steep edge they take in its tail.", "The rest of the states lies in shells that aren't named, such as most elements' outer s, or in no orbital, as between the atoms. Most metals' empty p shells aren't projected on, so their neighbours' counts and shares take in part of that weight.", "These states are calculated without spin–orbit coupling, which would split Se 4p.", "The remaining notes are on the crystal's structure and ground state.", "Without a U, r²SCAN+rVV10 can turn an insulating sulfide or selenide with moments into a metal, as r²SCAN did GaV₄S₈ in our tests, though most such metals had no gap in HSE06 either.", "r²SCAN+rVV10 can give a metal moments that are too large, or that the real one lacks, and can choose the wrong order."], "caution": "The crystal's structure or ground state is in some doubt; see the notes after the results.", "structure": {"cell": {"a": 16.041, "b": 3.486, "c": 7.494, "beta": 109.87}, "sites": [["Nb", "2a", 0, 0, 0], ["V", "4i", 0.3269, 0, 0.6592], ["Se", "4i", 0.1694, 0, 0.0931], ["Se", "4i", 0.1664, 0, 0.5782], ["Se", "4i", 0.4966, 0, 0.7432]], "relaxed_in": "r²SCAN+rVV10", "starting_structure": "a calculated one from the Alexandria database"}, "values": {"filled_shells": {"Nb 4d": {"electrons_per_atom": 4.0, "centre_eV": null, "lower_mark_eV": null, "upper_mark_eV": -0.9}, "V 3d": {"electrons_per_atom": 3.8, "centre_eV": -2.18, "lower_mark_eV": -5.3, "upper_mark_eV": -0.3}, "Se 4p": {"electrons_per_atom": 4.4, "centre_eV": -3.13, "lower_mark_eV": -5.0, "upper_mark_eV": -1.3}}, "states_at_the_fermi_level_per_eV_per_atom": 0.5, "mean_states_per_eV_per_atom_in_ranges_from_the_fermi_level": {"−1.5 to 0 eV": 0.51, "−0.3 to 0 eV": 0.4, "0 to 0.3 eV": 0.37, "0 to 1.5 eV": 0.6}, "shares_at_the_fermi_level_percent": {"V 3d": 72, "Se 4p": 20, "Nb 4d": 6, "the rest": 2}, "states_at_the_fermi_level_per_eV_per_atom_of_its_element": {"Nb 4d": 0.27, "V 3d": 1.61, "Se 4p": 0.15}}, "ground_state": {"method": "r²SCAN+rVV10", "program": "our DFT code", "energy_above_hull_meV_per_atom": 37, "magnetic_order": "ferromagnetic", "kind_of_order_is_decided_in_this_method": false}, "notes_on_the_results": {"notes": ["Part of Nb 4d lies far down, among the s bands, which pull its lower mark down to −8.9 eV, and can pull its centre too, which comes out at −3.46 eV, so neither is given as a value.", "Within 1.5 eV of the Fermi level the density of states, per eV and atom and averaged over about 0.1 eV, is highest (0.83) at +1.20 eV. Within 1.5 eV of the Fermi level it is lowest (0.30) at +0.15 eV.", "The remaining notes are on the crystal's structure and ground state.", "The magnetic order is undecided, since the lowest states are too close to rank with confidence."]}, "run_times": {"this_property": ["Our DFT code, r²SCAN+rVV10 single point with density of states (9 atoms, 605 k-points, 3,610-point k-mesh for the density of states, spin-polarised): 2.8 min on 16 vCPUs (AMD EPYC)."]}}